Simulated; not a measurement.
{"formula": "CaMnFeF6", "space_group": "P4_2nm", "property": "effective masses", "method": {"name": "r²SCAN+U without spin–orbit coupling or phonons, as the bare bands' conductivity masses, averaged over each edge's carriers at 300 K", "program": "The DFT code and BoltzTraP2 26.3.1"}, "notes": ["A carrier's mass is the harmonic mean over directions.", "The distance to the next band is the least at one k-point, among the states within 0.1 eV of the edge.", "A density-of-states mass is that of one band with both spins which would hold as many carriers.", "The moments are held in their order, which a real crystal may have lost at 300 K. Another order, even of nearly the same energy, can halve or double a heavy mass.", "These masses can depend strongly on the U, and with the same U two codes differed by a quarter in one of our tests. Real carriers in such a crystal may hop as small polarons, which are left out.", "The remaining notes are on the crystal's structure and ground state.", "In our tests on five chlorides and bromides, the gap in r²SCAN with a U was up to 1.5 eV too narrow. We have tested no fluoride, whose gap may be several eV too narrow.", "r²SCAN+U can choose the wrong magnetic order, or give one to a crystal that really has none."], "caution": "Some of these results are doubtful; see the notes after them.", "values": {"electron_mass_mₑ": 0.57, "electron_masses_by_direction_mₑ": {"in the ab plane": 0.59, "along c": 0.53}, "electron_density_of_states_mass_mₑ": 0.35, "effective_density_of_conduction_states_at_300_K_per_cm3": 5.3e+18, "conduction_bottom_at": "Γ", "distance_to_the_next_conduction_band_of_its_spin_eV": 0.35, "distance_to_the_conduction_bottom_of_the_other_spin_eV": 0.15, "hole_mass_mₑ": 20, "hole_masses_by_direction_mₑ": {"in the ab plane": 32, "along c": 12}, "hole_density_of_states_mass_mₑ": 9.4, "effective_density_of_valence_states_at_300_K_per_cm3": 7.2e+20, "valence_top_at": "A", "distance_to_the_next_valence_band_of_its_spin_eV": 0.0, "distance_to_the_valence_top_of_the_other_spin_eV": 2.05}, "structure": {"cell": {"a": 4.931, "c": 10.138}, "sites": [["Ca", "2a", 0, 0, 0], ["Mn", "2a", 0, 0, 0.3331], ["Fe", "2a", 0, 0, 0.6672], ["F", "4c", 0.1837, 0.1837, 0.5013], ["F", "4c", 0.1999, 0.1999, 0.8256], ["F", "4c", 0.2082, 0.2082, 0.1736]], "relaxed_in": "r²SCAN+U (U = 1.7 eV on Mn and 2.5 eV on Fe)", "starting_structure": "a calculated one from the Alexandria database"}, "ground_state": {"method": "r²SCAN+U", "program": "dft", "energy_above_hull_meV_per_atom": 36, "magnetic_order": "ferrimagnetic"}, "notes_on_the_results": {"on_the_method": {"known_error": "We have no test on magnets or on bands as narrow as its holes', whose masses depend strongly on the functional and the U, and whose real carriers often hop as small polarons."}}, "run_times": {"this_property": ["r²SCAN+U single point with band energies, 5 runs (18 atoms, 192 k-points, spin-polarised): from 25 s (bands at 44 k-points) to 1.7 min (bands at 320 k-points) on 16 vCPUs (AMD EPYC), summing to 4.7 min.", "BoltzTraP2, band interpolation and Boltzmann transport (18 atoms, 6 bands, 141 irreducible k-points): 3 s on 4 vCPUs (AMD EPYC).", "Together these used 75 vCPU-minutes."]}}